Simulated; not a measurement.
{"formula": "Rb2LiVS4", "space_group": "Fddd", "property": "large polarons", "method": {"name": "r²SCAN+rVV10, by Fröhlich's model and Feynman's solution of it, from the band masses, the Born charges and the vibrations at Γ, with the response to a field in r²SCAN", "program": "dft", "known_error": "In our tests on six simple semiconductors and halides, the electrons' coupling lay within 20% of the value that follows from measurements in five (listed by Devreese, arXiv:cond-mat/0004497) and was half of it in CuCl (whose measured phonon we took from memory), and holes, edges of d or f bands and compounds of Pb, Bi or Po weren't tested."}, "notes": ["Masses are in electron masses, at the polar phonons' energy from each band edge, and α is the Fröhlich coupling. The model leaves out short-range forces, which can trap a carrier whatever its α.", "The remaining notes are on the crystal's structure and ground state.", "The gap in r²SCAN+rVV10 is typically 20 to 30% too narrow, by our tests."], "caution": "Some of these results are doubtful; see the notes after them.", "values": {"electron_frohlich_coupling": 3.95, "electron_polaron_binding_meV": 88, "electron_polaron_mass_m_e": 4.4, "hole_frohlich_coupling": null, "hole_polaron_binding_meV": null, "hole_polaron_mass_m_e": null, "mean_longitudinal_polar_phonon_meV": 21}, "structure": {"origin_choice": 2, "cell": {"a": 5.786, "b": 13.011, "c": 23.057}, "sites": [["Rb", "16g", 0.125, 0.125, 0.4463], ["Li", "8a", 0.125, 0.125, 0.125], ["V", "8b", 0.125, 0.125, 0.625], ["S", "32h", 0.0923, 0.28, 0.9283]], "relaxed_in": "r²SCAN+rVV10", "starting_structure": "a measured one from the Crystallography Open Database"}, "ground_state": {"method": "r²SCAN+rVV10", "program": "dft", "energy_above_hull_meV_per_atom": 0, "magnetic_order": "none"}, "notes_on_the_results": {"notes": ["ε∞ is 3.76 and ε₀ is 6.47, and 1/ε∞ − 1/ε₀, as a mean over directions, is 0.111. The longitudinal polar modes that screen most lie between 12 and 64 meV. One mean stands for them only roughly.", "Electrons, at Γ: the conductivity mass is 1.7, and α uses ⟨√m⟩² = 1.7. Summed over the polar modes, α is 3.95, and with a mean phonon of 21 meV the length √(ħ/2mω) is 10.3 Å. The polaron is bound by 88.3 meV, and its mass is 4.4.", "Holes, at Γ: by our interpolation, one of their bands is flat, or curves the other way, in some direction, so no mass is given, and the model isn't applied.", "Each band within 0.12 eV of an edge is calculated out to 0.4 Å⁻¹ from it, and interpolated smoothly between the calculated directions. The conductivity mass is from the carriers' mean squared speed in those bands, by Boltzmann's weights. Their kT is set to two fifths of the phonons' energy, so that a parabolic band's current would be carried at that energy.", "For the coupling and the range of masses, a band is taken as a parabola in each direction, which understates α and the polaron's mass where it flattens further out. Where it doesn't reach the phonons' energy, the parabola is fitted where it comes nearest to that, and is rough. In the coupling, a split-off band counts by its Boltzmann factor at 300 K, or is left out if it's over 0.04 eV away and flat in some direction. A polaron's mass is the conductivity mass times the factor that Feynman's whole solution gives for the ellipsoid that best fits its band.", "The lowest vibration at Γ, at 12 cm⁻¹, is too near zero to tell whether the crystal would distort."]}, "run_times": {"this_property": ["r²SCAN+rVV10 finite-difference Γ-point phonons with their ground state (16 atoms, 40 k-points): 65 s on 16 vCPUs (AMD EPYC).", "r²SCAN DFPT permittivity and Born charges with their ground state (16 atoms, 40 k-points, further k-points of its own for the field's response): 22 s on 16 vCPUs (AMD EPYC).", "r²SCAN+rVV10 single point with band energies (16 atoms, 20 k-points, bands at 56 k-points): 10 s on 16 vCPUs (AMD EPYC).", "r²SCAN+rVV10 single point with band energies (16 atoms, 20 k-points, bands at 169 k-points): 53 s on 4 vCPUs (Intel Xeon).", "Together these used 29 vCPU-minutes."]}}